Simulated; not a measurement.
{"formula": "Ag2CdGeTe2Se2", "space_group": "C2", "property": "second-order optical susceptibility", "method": {"name": "r²SCAN perturbation theory to third order, for the electrons at low frequency with the ions held, on the structure from r²SCAN+rVV10", "program": "The DFT code, with our own scripts for the figures over directions", "known_error": "The error of these figures isn't known, since our tests against measurement counted no such run."}, "notes": ["The response has local fields but no excitons, and keeps r²SCAN's own gap, which is about 0.3 eV on its k-mesh, though a mesh can miss the band edges.", "If spin–orbit coupling, which this response leaves out, makes the real gap narrower than r²SCAN's is without it, the electrons' response is probably larger, and if it closes or inverts the gap these values don't hold.", "The remaining notes are on the crystal's structure and ground state.", "The ground state's two gaps alone don't show whether spin–orbit coupling has inverted the bands.", "r²SCAN+rVV10 puts Cu's and Ag's filled d levels too high, so such a compound's gap is typically 0.6 to 1.1 eV too narrow, and can close.", "With spin–orbit coupling a gap in r²SCAN+rVV10 is usually too narrow, unless the bands are inverted, so it needn't be nearer the real one than the gap without."], "caution": "Some of these results are doubtful; see the notes after them.", "structure": {"cell": {"a": 13.625, "b": 6.096, "c": 6.067, "beta": 115.02}, "sites": [["Ag", "4c", 0.2481, 0, 0.2837], ["Cd", "2a", 0, 0.5347, 0], ["Ge", "2b", 0, 0.0522, 0.5], ["Te", "4c", 0.1307, 0.7986, 0.8459], ["Se", "4c", 0.114, 0.2608, 0.3693]], "relaxed_in": "r²SCAN+rVV10", "starting_structure": "a calculated one from the Open Quantum Materials Database"}, "values": {"powder_d_pm_per_V": null, "largest_d_with_pump_and_harmonic_polarised_alike_pm_per_V": null}, "ground_state": {"method": "r²SCAN+rVV10", "program": "dft", "energy_above_hull_meV_per_atom": 34, "magnetic_order": "none"}, "notes_on_the_results": {"notes": ["This run failed a check, so its figures are only in these notes, as calculated, and aren't given as values. In r²SCAN+rVV10 the least direct gap is only 0.33 eV, under our limit of 0.7 eV, below which a response of third order depends strongly on the gap, and may not be converged.", "d = χ⁽²⁾/2 in pm/V, with x along a, y along b and z normal to both: d₂₃ = −384, d₂₂ = −172, d₁₄ = −168, d₁₆ = −113, and symmetry gives the rest.", "Kurtz and Perry's root mean square over orientations, as for a powder, is 330 pm/V. With the pump and its harmonic polarised alike, d reaches 573 pm/V, at θ = 45° from z and φ = 61° from x.", "The electrons' refractive index at low frequency is 3.131 for light polarised at θ = 48° from z and φ = 180° from x; 3.200 along b; 3.340 at θ = 42° from z and φ = 0° from x (x lies along a, and z is normal to a and b). Miller's ratio, the powder's d over the cube of the mean susceptibility of 9.40, is 0.397 pm/V. The run bounds its own numerical error at 0.48 pm/V in an entry of d."]}, "run_times": {"this_property": ["r²SCAN DFPT Raman tensors and χ⁽²⁾ with their ground state (8 atoms, 4×4×4 k-mesh, 7×7×7 k-mesh for the density and further k-points of its own for the field's response): 42 min on 16 vCPUs (AMD EPYC)."]}}